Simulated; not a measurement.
{"formula": "BeVF4", "space_group": "Cmcm", "property": "effective masses", "method": {"name": "r²SCAN+U without spin–orbit coupling or phonons, as the bare bands' conductivity masses, averaged over each edge's carriers at 300 K", "program": "The DFT code and BoltzTraP2 26.3.1"}, "notes": ["A carrier's mass is the harmonic mean over directions.", "The distance to the next band is the least at one k-point, among the states within 0.1 eV of the edge.", "The moments are held in their order, which a real crystal may have lost at 300 K. Another order, even of nearly the same energy, can halve or double a heavy mass.", "Values are capped at 50 mₑ. A heavier mass is only rough, and the interpolation's noise can make it far too light.", "These masses can depend strongly on the U, and with the same U two codes differed by a quarter in one of our tests. Real carriers in such a crystal may hop as small polarons, which are left out.", "The remaining notes are on the crystal's structure and ground state.", "In our tests on five chlorides and bromides, the gap in r²SCAN with a U was up to 1.5 eV too narrow. We have tested no fluoride, whose gap may be several eV too narrow.", "r²SCAN+U can choose the wrong magnetic order, or give one to a crystal that really has none."], "caution": "Some of these results are doubtful; see the notes after them.", "values": {"electron_mass_mₑ": 2.8, "electron_masses_by_direction_mₑ": {"along c": 2.2, "along a": 2.3, "along b": 5.1}, "electron_density_of_states_mass_mₑ": 3.0, "effective_density_of_conduction_states_at_300_K_per_cm3": 1.3e+20, "distance_to_the_next_conduction_band_of_its_spin_eV": 0.0, "hole_mass_mₑ": 43, "hole_masses_by_direction_mₑ": {"along b": 29, "along c": 48, "along a": "over 50"}, "hole_density_of_states_mass_mₑ": 22, "effective_density_of_valence_states_at_300_K_per_cm3": 2.7e+21, "distance_to_the_next_valence_band_of_its_spin_eV": 0.0}, "structure": {"cell": {"a": 5.348, "b": 7.901, "c": 6.491}, "sites": [["Be", "4c", 0, 0.3586, 0.25], ["V", "4a", 0, 0, 0], ["F", "8f", 0, 0.2554, 0.0534], ["F", "8g", 0.2443, 0.4737, 0.25]], "relaxed_in": "r²SCAN+U (U = 1 eV on V)", "starting_structure": "a calculated one from the Alexandria database"}, "ground_state": {"method": "r²SCAN+U", "program": "dft", "energy_above_hull_meV_per_atom": 33, "magnetic_order": "antiferromagnetic"}, "notes_on_the_results": {"notes": ["Holes: 28.6 mₑ along b, 48.2 along c and 72 along a, with a harmonic mean of 43.1. Their density-of-states mass, with all bands and valleys, is 22.3 mₑ. At the edge's own wavevector, the next band of its spin lies 0.11 eV lower. Among the states within 0.1 eV of the edge, that vertical distance falls to zero.", "The magnetic cell is twice as large as the crystal's primitive cell. That folds the bands, so the next band can be the same one, brought from another wavevector."], "on_the_method": {"known_error": "We have no test on magnets or on bands as narrow as its holes', whose masses depend strongly on the functional and the U, and whose real carriers often hop as small polarons."}}, "run_times": {"this_property": ["r²SCAN+U single point with band energies, 5 runs (24 atoms, 144 k-points, spin-polarised): from 31 s (bands at 45 k-points) to 70 s (bands at 320 k-points) on 16 vCPUs (Intel Xeon), summing to 4.6 min.", "BoltzTraP2, band interpolation and Boltzmann transport (24 atoms, 20 bands, 343 irreducible k-points): 7 s on 4 vCPUs (AMD EPYC).", "Together these used 74 vCPU-minutes."]}}